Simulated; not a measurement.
{"formula": "Y2Hf2N3", "space_group": "C2/m", "property": "optical response and colour of a metal", "method": {"name": "r²SCAN", "program": "dft", "known_error": "In our tests on 21 metals, its reflectance near 633 nm missed the measured one by 4 percentage points in the median, but by 19 to 28 in copper, TiN and AuAl₂, and in an earlier test by 38 in VN."}, "notes": ["The spectrum is that of independent particles, without local fields or spin–orbit coupling. The free electrons' damping isn't calculated, but taken as 0.1 eV. The transitions between bands are smeared by 0.1 eV, and their lifetimes, which would smooth peaks and dips, are left out.", "A reflectance is a flat surface's at normal incidence, and the colour is that of its mirror reflection in daylight. They and ε are means over polarisations. The film is free-standing and has that mean ε, and the sunlight is AM1.5G. The sphere is far smaller than the wavelength, and a value for a range is a mean over photon energy.", "The lowest plasmon is taken as the first energy at which ε₁ rises through zero with an ε₂ under 2, or under 5 if that zero is sharp. The strongest peak of energy loss can lie far higher. Over 8 eV ε₁ often grazes zero, so the plasmon can be many eV wide, and another zero could have counted. Its energy hasn't been tested against measurement."], "structure": {"cell": {"a": 11.476, "b": 3.37, "c": 5.707, "beta": 106.08}, "sites": [["Y", "4i", 0.3819, 0, 0.1521], ["Hf", "4i", 0.1407, 0, 0.348], ["N", "2a", 0, 0, 0], ["N", "4i", 0.2521, 0, 0.7378]], "relaxed_in": "r²SCAN", "starting_structure": "a calculated one from the Alexandria database"}, "values": {"unscreened_plasma_energy_of_free_electrons_eV": 2.7, "least_unscreened_plasma_energy_over_polarisations_eV": 2.15, "polarisation_of_plasmon_and_onset": "in the direction in which the crystal conducts best", "lowest_plasmon_eV": 13.43, "interband_onset_eV": null, "reflectance_percent": {"450 nm": 37, "550 nm": 37, "633 nm": 46, "650 nm": 49}, "permittivity_at_633_nm": {"ε1": -1.7, "ε2": 9.8}, "interband_ε2": {"0.5 eV": 42, "0.75 eV": 33, "1 eV": 24, "1.25 eV": 20, "1.5 eV": 19, "2 eV": 9.2, "3 eV": 7.0, "5 eV": 5.2}, "plasmonic_quality_−ε1/ε2_at_633_nm": 0.18, "colour_CIELAB": {"L*": 68, "a*": 5, "b*": 2, "C*": 5}, "sunlight_absorbed_by_an_opaque_piece_percent": 51, "daylight_through_a_10_nm_film_percent": 44, "width_of_hyperbolic_range_eV": 0.0, "absorption_of_a_small_sphere_in_water_um2_per_um3": {"400 to 700 nm": 24, "700 to 1350 nm": 7.4}, "mean_interband_ε2_from_800_to_2500_nm": 26}, "ground_state": {"method": "r²SCAN", "program": "dft", "energy_above_hull_meV_per_atom": 45, "magnetic_order": "none"}, "notes_on_the_results": {"notes": ["The free electrons' plasma energy is 2.70 eV (3.2 along b, 2.6 at 10° from a and 2.2 at 27° from c). The plasmon is given for light polarised in the direction in which the crystal conducts best. That polarisation's ε₁ first rises through zero at 2.08 eV, but with an ε₂ of 6.4 that is too damped to count as a plasmon. The lowest zero that is sharp, or has little loss, is the plasmon at 13.43 eV.", "For light polarised in the direction in which the crystal conducts best, the ε₂ of the transitions between bands is already over 1 at 0.3 eV, the lowest energy that is looked at, so no onset is given. A clear window, in which it stays under 1 just above the plasmon, is looked for only where the plasmon lies under 5 eV.", "The absorption of a small sphere of it in water has no strong, clear peak between 0.5 and 5 eV. The sphere's plasmon needs ε₁ near −3.5 and a small ε₂.", "From 0.31 eV to 1.67 eV, ε₁ is negative for one polarisation and positive for another, and that is the widest of several such stretches. But to count as hyperbolic it has to be larger in size than ε₂ in both, and no such range is 0.05 eV wide. Within that stretch it comes nearest at 1.48 eV, where ε is −6.2 + 18i along b and 7.3 + 21i at 11° from a."]}, "run_times": {"this_property": ["r²SCAN single point with independent-particle optics (7 atoms, 600 k-points, 53 empty bands): 46 min on 4 vCPUs (AMD EPYC)."]}}